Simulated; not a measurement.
{"formula": "Ti12AuIn3", "space_group": "P4/mmm", "property": "orbital make-up of the electronic states", "method": {"name": "r²SCAN, with Löwdin's projections of the states", "program": "our DFT code", "known_error": "In our tests on 61 crystals, our DFT code and VASP agreed within 0.05 eV on a centre and 1 point on a share nine times in ten, but another choice of orbitals often changes a share by 10 to 60% of itself, and typically moves a centre by 0.1 eV, or by 0.3 for an early metal's d and 0.7 for a metal's p."}, "notes": ["Our DFT code projects the states on free atoms' orbitals, made orthogonal by Löwdin's method, and our own script averages over energy, so counts and shares are approximate.", "The values leave out spin–orbit coupling.", "The remaining notes are on the crystal's structure and ground state.", "r²SCAN can give a metal moments that are too large, or that the real one lacks, and can choose the wrong order."], "caution": "The crystal's structure or ground state is in some doubt; see the notes after the results.", "values": {"filled_shells": null, "shares_at_the_fermi_level_percent": null}, "structure": {"cell": {"a": 4.199, "c": 16.58}, "sites": [["Ti", "1a", 0, 0, 0], ["Ti", "1b", 0, 0, 0.5], ["Ti", "2g", 0, 0, 0.2439], ["Ti", "4i", 0, 0.5, 0.1177], ["Ti", "4i", 0, 0.5, 0.372], ["Au", "1c", 0.5, 0.5, 0], ["In", "1d", 0.5, 0.5, 0.5], ["In", "2h", 0.5, 0.5, 0.2455]], "relaxed_in": "r²SCAN", "starting_structure": "a calculated one from the Alexandria database"}, "ground_state": {"method": "r²SCAN", "program": "our DFT code", "energy_above_hull_meV_per_atom": 31, "magnetic_order": "ferromagnetic"}, "notes_on_the_results": {"notes": ["A run for this analysis departs from the ground state's: the energy differs by over 25 meV per atom and a moment differs by 1.52 μB. So one of the two isn't converged, or they are in different states. For that reason its figures, which follow, don't count as the crystal's values. Filled states per atom, of the shells that this analysis covers, with their centre, and in brackets their mean energies around the 10% and the 90% mark: Ti 3d, 2.9 electrons at −1.22 eV (−3.40 to −0.22); Au 5d, 9.5 electrons at −5.32 eV (−5.61 to −4.43); In 5s, 1.2 electrons at −6.34 eV (−7.57 to −3.73); In 5p, 2.8 electrons at −2.44 eV (−4.54 to −1.03). Energies are from the Fermi level, and states are counted down to −12 eV, or −17 for Ti 3d, In 5s and In 5p. A shell may have gaps between its marks, and a little weight in a distant band can pull either one far out.", "A run for this analysis departs from the ground state's: the energy differs by over 25 meV per atom and a moment differs by 1.52 μB. So one of the two isn't converged, or they are in different states. For that reason its figures, which follow, don't count as the crystal's values. States at the Fermi level, per eV and per atom of each element: Ti 3d 0.663, Au 5d 0.091, In 5s 0.007 and In 5p 0.115. So the states there are 88% Ti 3d, 1% Au 5d, 4% In 5p and 7% in other orbitals. All the states, of both spins, per eV and atom: 0.568 at the Fermi level. Below it they average 1.147 over 0.3 eV and 1.156 over 1.5 eV, and above it 1.168 and 1.100. Averaged over about 0.1 eV, the curve that gives those means has 1.071 at its own Fermi level, so the figures at the Fermi level depend much on how the states are smeared and sampled. Within 1.5 eV of the Fermi level, and averaged over about 0.1 eV, that density is highest (1.45) at −1.45 eV. It is lowest (0.76) at −0.70 eV.", "The remaining notes are on the crystal's structure and ground state.", "A further run with spin–orbit coupling ended with markedly other moments than the ground state's, which may or may not be the coupling's doing."]}, "run_times": {"this_property": ["Our DFT code, r²SCAN single point with density of states, 2 runs (16 atoms, 1,024-point k-mesh for the density of states, spin-polarised): 2.6 min (243 k-points) and 6.0 min (676 k-points) on 16 vCPUs (Intel Xeon)."]}}